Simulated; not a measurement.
{"formula": "HfAu2", "space_group": "I4/mmm", "property": "relaxed structure and ground state", "method": {"name": "LAK", "program": "VASP 6.6.1", "in_general": "The crystal is relaxed with density functional theory in VASP, a plane-wave PAW code, using LAK, a meta-GGA functional, with spin. DFT starts from a learned potential's guess (PET-MAD or PET-OMat) where that lies near the starting structure, and from the starting structure too where the guess goes far. A few collinear magnetic orders are tried wherever a moment survives, and the relaxation keeps the starting symmetry unless such an order lowers it. All this is at 0 K, for perfectly ordered crystals, without zero-point energy, spin–orbit coupling, a Hubbard U or long-range dispersion forces. VASP gives the energies, forces and stresses, and our own optimiser moves the atoms and the cell, with the stress corrected for the finite cutoff."}, "values": {"volume_Å3_per_atom": 19.15, "density_g_per_cm3": 16.54, "formation_energy_eV_per_atom": -0.469, "band_gap_eV": 0.0, "magnetic_order": "ferromagnetic", "net_spin_moment_μB_per_formula_unit": 0.21, "largest_atomic_spin_moment_μB": 0.11}, "structure": {"cell": {"a": 3.596, "c": 8.887}, "sites": [["Hf", "2a", 0, 0, 0], ["Au", "4e", 0, 0, 0.3339]], "relaxed_in": "LAK", "starting_structure": "a calculated one from the Materials Project", "before_relaxation": {"space_group": "I4/mmm", "cell": {"a": 3.546, "c": 8.713}, "sites": [["Hf", "2a", 0, 0, 0], ["Au", "4e", 0, 0, 0.3326]]}}, "notes_on_the_results": {"notes": ["Relaxed HfAu₂: space group I4/mmm, 3 atoms in the primitive cell, 19.15 Å³ per atom, 16.54 g/cm³", "Neighbours: Hf has 10 Au (8 at 2.94 and 2 at 2.97 Å) and 4 Hf at 3.60 Å. Au has 5 Hf (4 at 2.94 and 1 at 2.97 Å) and 5 Au at 2.95 Å.", "Formation energy: −0.469 eV per atom, from hcp Hf (space group P6_3/mmc) and fcc Au (space group Fm-3m).", "Magnetism: undecided, since no order with opposed spins was tried. The results here are for parallel spins, which make it ferromagnetic, with a net moment of 0.21 μB per formula unit (μ₀M = 0.043 T). The moments within atomic spheres, whose radii are about 0.4 of each atom's shortest bond and so grow with it, are Hf 0.11 μB. DFT often gives a metal weak moments that the real one lacks, so these may not be real.", "This is the lowest state found from two collinear starts. On the structure relaxed from parallel spins, rougher runs with fewer k-points give the states these energies in meV per Hf: parallel, −1.6; no moments, 0. With each relaxed and with the full k-points, the best other state lies 5.9 meV per Hf higher.", "Band gap (LAK): none, so it is a metal. The density of states at the Fermi level, averaged over about 0.1 eV, is 0.36 per eV per atom. Its spin polarisation is 32%, in favour of the majority spin."]}, "run_times": {"this_calculation": ["VASP, LAK single point, 3 runs (3 atoms, light settings): from 30 s (400 k-points) to 11 min (400 k-points, spin-polarised) on 4 vCPUs (AMD EPYC), summing to 14 min.", "The learned potential PET-OMat, finite-difference Hessian to precondition DFT's relaxation, 3 runs (3 atoms): 7 to 9 s each on 4 vCPUs (Intel Xeon), summing to 23 s.", "VASP, LAK relaxation (3 atoms, 400 k-points, 4 steps): 2.2 min on 4 vCPUs (AMD EPYC).", "VASP, LAK relaxation, 2 runs (3 atoms, 1,944 k-points, 3 steps): 3.0 min and 14 min (spin-polarised) on 16 vCPUs (AMD EPYC).", "VASP, LAK single point with band energies (3 atoms, 1,944 k-points, bands at 184 k-points, spin-polarised): 23 min on 16 vCPUs (AMD EPYC).", "Together these used 12 vCPU-hours."]}}